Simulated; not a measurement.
{"formula": "TiRuGe", "space_group": "Ima2", "property": "surface energy and work function", "of": {"face": "(1 1 0)", "termination": "half a plane of Ru, with Ti at 0.14 Å beneath it as cut"}, "method": {"name": "r²SCAN on a slab", "program": "dft", "known_error": "In our r²SCAN tests, work functions were 0.2 eV too low on average and up to 0.7 (37 faces of 16 crystals), and five elements' mean surface energies within 21% of measurement; compounds' are untested."}, "notes": ["The surface stress is rough: in our test on one face of a metal, it went from 0.8 to 1.9 N/m with the mesh and the thickness.", "The cut leaves half of one plane on each side, and a face that ends in a whole plane can have very different values.", "The cut breaks 20.5 Ti–Ru (2.82 to 3.35 Å), 18.2 Ti–Ge (2.63 to 3.16 Å), 9.1 Ru–Ge (2.44 to 2.51 Å), 9.1 Ti–Ti (3.23 to 3.32 Å) and 4.5 Ru–Ru (2.87 to 2.91 Å) bonds per nm², for the two new faces together.", "The slab is bare and stoichiometric. A learned potential (PET-OMat) chose its cut and starting positions, from which r²SCAN relaxed it, with its middle held. A reconstruction may have been missed, and no other thickness was tried."], "caution": "The crystal's structure or ground state is in some doubt; see the notes after the results.", "values": {"surface_energy_J_per_m2": 2.09, "work_function_eV": 4.06, "tensile_surface_stress_averaged_over_directions_N_per_m": -1.0, "outer_atoms_move_out_from_slab_middle_A": {"Ru": -0.55}}, "structure": {"cell": {"a": 7.189, "b": 11.316, "c": 6.558}, "sites": [["Ti", "4b", 0.25, 0.0015, 0], ["Ti", "4b", 0.25, 0.2275, 0.3481], ["Ti", "4b", 0.25, 0.6942, 0.8838], ["Ru", "4a", 0, 0, 0.3311], ["Ru", "8c", 0.04, 0.6259, 0.208], ["Ge", "4b", 0.25, 0.0363, 0.5901], ["Ge", "8c", 0.0059, 0.6673, 0.5802]], "relaxed_in": "r²SCAN", "starting_structure": "a calculated one from the Materials Project", "slab": {"atoms": 72, "thickness_A": 12.1, "surface_cell": {"a": 6.56, "b": 13.41, "gamma": 90.0}}}, "ground_state": {"method": "r²SCAN", "program": "dft", "energy_above_hull_meV_per_atom": 7, "magnetic_order": "none"}, "notes_on_the_results": {"notes": ["Relaxing forms new Ti–Ru bonds of 2.56 Å in place of severed ones.", "Another cut of this face gives 2.08 J/m², as the mean of its two sides.", "Another cut of this face gives 2.15 J/m², as the mean of its two sides.", "The remaining notes are on the crystal's structure and ground state.", "Learned potentials relaxed some other structures of this formula and put them higher, and DFT didn't calculate them, so one may still be lower."]}, "run_times": {"this_property": ["The learned potential PET-OMat, first guess at the structure, which DFT may not use (18 atoms): 9 s on 4 vCPUs (AMD EPYC).", "The learned potential PET-OMat, screening and relaxations of candidate slabs, 3 runs (at most 112 atoms): from 1.8 min (1 face) to 6.0 min (13 faces) on 16 vCPUs (Intel Xeon), summing to 9.9 min.", "r²SCAN relaxation in a fixed cell (54 atoms, 25 k-points, cell with vacuum, 7 steps): 4.4 min on 16 vCPUs (AMD EPYC).", "r²SCAN relaxation in a fixed cell (36 atoms, 30 k-points, cell with vacuum, 6 steps): 6 s on one H100 GPU.", "r²SCAN single point (54 atoms, 64 k-points, cell with vacuum): 8 s on one H100 GPU.", "r²SCAN single point (18 atoms, 896 k-points): 66 s on 16 vCPUs (AMD EPYC).", "r²SCAN single point, 2 runs: 6.7 min (36 atoms, 72 k-points, cell with vacuum) and 10 min (18 atoms, 792 k-points) on 4 vCPUs (Intel Xeon).", "r²SCAN relaxation in a fixed cell, 4 runs (cell with vacuum): from 2.0 min (36 atoms, 30 k-points, 6 steps) to 7.7 min (72 atoms, 18 k-points, 8 steps) on 16 vCPUs (Intel Xeon), summing to 14 min.", "r²SCAN single point, 6 runs: from 65 s (36 atoms, 64 k-points, cell with vacuum) to 12 min (36 atoms, 495 k-points) on 16 vCPUs, summing to 21 min.", "Together these used 15 vCPU-hours and 14 s of an H100.", "These runs were for 6 cuts of its faces together."]}}